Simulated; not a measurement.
{"formula": "Rh4AlSi3", "space_group": "R3", "property": "electron–phonon coupling and superconductivity", "method": {"name": "Harmonic phonons and their coupling to the electrons by linear response in r²SCAN, without spin–orbit coupling, and then the isotropic Eliashberg equations, with an assumed μ* of 0.13, the conventional value (arXiv:cond-mat/9604124), which we take at the phonons' root mean square energy", "program": "dft", "known_error": "In our tests on 39 superconductors it gave 0.3 to 5.5 times the measured transition temperature, and typically 1.3 times, on 20 its λ was typically 1.5 times the value inferred from experiment, and a few metals that hardly superconduct, or don't, got transitions of up to 12 K."}, "notes": ["The mesh of phonons stands for a supercell 14 Å wide. The electrons' smearing of 0.4 eV, with which the phonons were calculated, can hide a weak charge-density wave. For the sums over the Fermi surface, the phonons and their coupling were interpolated onto a much denser mesh.", "Our own script gets the gap at 0 K, which is Δ and not 2Δ, from the isotropic transition by Mitrović's fit, the coherence length from that gap, and the penetration depth from λ and the plasma energy, as means over directions for a crystal without defects."], "structure": {"cell": {"a": 6.642, "c": 8.218}, "sites": [["Rh", "3a", 0, 0, 0], ["Rh", "9b", 0.0217, 0.758, 0.4647], ["Al", "3a", 0, 0, 0.6929], ["Si", "9b", 0.0996, 0.3879, 0.9032]], "relaxed_in": "r²SCAN", "starting_structure": "a calculated one, made by putting other elements into a structure from the Materials Project or the Crystallography Open Database and relaxing it with the learned potential PET-OMat"}, "values": {"electron_phonon_coupling_lambda": 0.72, "lambda_by_the_element_that_moves": {"Rh": 0.53, "Al": 0.04, "Si": 0.15}, "three_lowest_branches_share_of_lambda_percent": 31, "most_strongly_coupled_share_of_the_zone_that_gives_half_of_lambda_percent": 46, "superconducting_temperature_K": 5.8, "superconducting_temperature_at_other_mu_star_K": {"0.10": 7.7, "0.16": 4.1}, "superconducting_temperature_anisotropic_K": 6.5, "superconducting_temperature_by_mcmillans_formula_K": 6.3, "superconducting_temperature_by_allen_and_dynes_formula_K": 6.5, "superconducting_gap_meV": 0.9, "gap_spread_percent": 41, "london_penetration_depth_nm": 84, "coherence_length_nm": 38, "sommerfeld_coefficient_with_phonon_enhancement_mJ_per_K2_per_mol_of_formula_units": 20, "states_of_both_spins_at_fermi_level_per_eV_per_atom": 0.61, "plasma_energy_eV": 3.1, "root_mean_square_fermi_speed_1e6_m_per_s": 0.28, "coupling_weighted_logarithmic_mean_phonon_energy_meV": 19, "coupling_weighted_root_mean_square_phonon_energy_meV": 23, "lambda_times_mean_square_phonon_energy_meV2": 390, "phonon_energy_below_which_half_of_lambda_lies_meV": 18, "highest_phonon_energy_meV": 50}, "ground_state": {"method": "r²SCAN", "program": "dft", "energy_above_hull_meV_per_atom": 55, "magnetic_order": "none"}, "notes_on_the_results": {"notes": ["The anisotropic transition temperature is from equations that let the gap vary over the Fermi surface, and follow the density of states away from the Fermi level. At a quarter of that temperature, the middle 90% of the states at the Fermi level have gaps of 0.72 to 1.13 meV, a spread of 41% of their mean.", "With an eighth of the points on the mesh for the Fermi surface, λ comes out within 1%, and the transition within 0.1 K. The full mesh's density of states is within 3% of the converged one. The phonons' own mesh wasn't refined. The phonons were calculated directly at none of the wavevectors that would double the primitive cell, so an instability there could be missed."]}, "run_times": {"this_property": ["r²SCAN single point, 2 runs (8 atoms): 10 s (108 k-points) and 33 s (864 k-points) on 4 vCPUs (Intel Xeon).", "r²SCAN relaxation (8 atoms, 432 k-points, 3 steps): 7 s on 16 vCPUs (Intel Xeon).", "r²SCAN DFPT electron–phonon coupling with its ground state, Boltzmann resistivity and Eliashberg equations (8 atoms, 6×6×6 k-mesh, 3×3×3 q-mesh, 18×18×18 fine k- and q-mesh): 14 min on 60 vCPUs (Intel Xeon).", "Together these used 14 vCPU-hours."]}}